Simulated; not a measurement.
{"formula": "C4H4N2O3", "space_group": "P2_1/c", "property": "effective masses", "method": {"name": "r²SCAN+rVV10 without spin–orbit coupling or phonons, as the bare bands' conductivity masses, averaged over each edge's carriers at 300 K", "program": "The DFT code and BoltzTraP2 26.3.1"}, "notes": ["A carrier's mass is the harmonic mean over directions.", "The distance to the next band is the least at one k-point, among the states within 0.1 eV of the edge.", "Values are capped at 50 mₑ. A heavier mass is only rough, and the interpolation's noise can make it far too light.", "Coordinates of k are in the reciprocal axes of the conventional cell.", "The remaining notes are on the crystal's structure and ground state.", "In a crystal of molecules, the gap in r²SCAN+rVV10 was typically 35 to 45% narrower than by G₀W₀ in our tests."], "caution": "The crystal's structure or ground state is in some doubt; see the notes after the results.", "structure": {"cell": {"a": 6.711, "b": 13.722, "c": 6.129, "beta": 116.04}, "sites": [["C", "4e", 0.0248, 0.0744, 0.3004], ["C", "4e", 0.1444, 0.6594, 0.9729], ["C", "4e", 0.3684, 0.6455, 0.1819], ["C", "4e", 0.3704, 0.6106, 0.4139], ["H", "4e", 0.1858, 0.1235, 0.6497], ["H", "4e", 0.1811, 0.5387, 0.5516], ["H", "4e", 0.4566, 0.5907, 0.1264], ["H", "4e", 0.4636, 0.7128, 0.2143], ["O", "4e", 0.1169, 0.701, 0.7868], ["O", "4e", 0.1906, 0.0384, 0.2961], ["O", "4e", 0.465, 0.1125, 0.891], ["N", "4e", 0.033, 0.1184, 0.5044], ["N", "4e", 0.1774, 0.5713, 0.3985]], "relaxed_in": "r²SCAN+rVV10", "starting_structure": "a measured one from the Crystallography Open Database"}, "values": {"electron_mass_mₑ": 3.6, "electron_masses_by_direction_mₑ": {"at 2° from a": 1.5, "at 2° from the normal to the ab plane": 9.4, "along b": 17}, "electron_density_of_states_mass_mₑ": 6.8, "effective_density_of_conduction_states_at_300_K_per_cm3": 4.4e+20, "conduction_bottom_at": "near k = (0.04, 0, 0.42)", "distance_to_the_next_conduction_band_eV": 0.0, "hole_mass_mₑ": 6.9, "hole_masses_by_direction_mₑ": {"at 5° from [101]": 2.6, "along [10−1]": 20, "along b": "over 50"}, "hole_density_of_states_mass_mₑ": 14, "effective_density_of_valence_states_at_300_K_per_cm3": 1.3e+21, "valence_top_at": "zone-boundary point k = (0, 0.5, 0.5)", "distance_to_the_next_valence_band_eV": 0.0}, "ground_state": {"method": "r²SCAN+rVV10", "program": "dft", "energy_above_hull_meV_per_atom": 104, "magnetic_order": "none"}, "notes_on_the_results": {"notes": ["The valence band comes within 0.02 eV of its top at a point near k = (0.04, 0, 0.42) too.", "Holes, whose edge lies at the zone-boundary point k = (0, 0.5, 0.5): 2.63 mₑ at 5° from [101], 19.5 along [10−1] and 230 along b, with a harmonic mean of 6.90. Their band comes within 0.02 eV of that edge at a point near k = (0.04, 0, 0.42), where the gap counts as direct. Their density-of-states mass, with all bands and valleys, is 13.6 mₑ. Two bands meet at the edge, to within 5 meV.", "The remaining notes are on the crystal's structure and ground state.", "Only estimates put some other structures of this formula higher, so one may still be lower. They rest partly on a stored DFT result in the DFT code's r²SCAN, shifted by a fit to the scale of the DFT code's r²SCAN+rVV10, and partly on a structure that a learned potential relaxed, and DFT didn't."], "on_the_method": {"known_error": "We have no test on crystals of molecules or on bands as narrow as its electrons' and holes', whose masses depend strongly on the functional, and whose real carriers often hop as small polarons."}}, "run_times": {"this_property": ["r²SCAN+rVV10 single point with band energies, 6 runs (52 atoms, 20 k-points): from 7 s (bands at 44 k-points) to 73 s (bands at 320 k-points) on 16 vCPUs, summing to 3.6 min.", "BoltzTraP2, band interpolation and Boltzmann transport (52 atoms, 8 bands, 351 irreducible k-points): 4 s on 4 vCPUs (AMD EPYC).", "Together these used 58 vCPU-minutes."]}}